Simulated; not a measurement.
{"formula": "MgInGaO4", "space_group": "R3m", "property": "band gap under pressure", "method": {"name": "r²SCAN, from cells of slightly less and more volume with the shape and atoms relaxed, at 0 K", "program": "dft", "known_error": "In our tests of r²SCAN on nine mostly stiff crystals without moments, the gap's dE/d ln V was on average 1.0 eV from the measured one and its dE/dP 7 meV per GPa, though a soft crystal's error per GPa can be many times that."}, "notes": ["The remaining notes are on the crystal's structure and ground state.", "The gap in r²SCAN is typically 20 to 30% too narrow, by our tests."], "values": {"gap_slope_with_pressure_meV_per_GPa": 38.0, "gap_slope_with_log_volume_eV": -6.41, "least_direct_gap_slope_with_log_volume_eV": -6.64, "hydrostatic_bulk_modulus_GPa": 169}, "structure": {"cell": {"a": 3.337, "c": 25.276}, "sites": [["Mg", "3a", 0, 0, 0], ["In", "3a", 0, 0, 0.2136], ["Ga", "3a", 0, 0, 0.4279], ["O", "3a", 0, 0, 0.0917], ["O", "3a", 0, 0, 0.3507], ["O", "3a", 0, 0, 0.504], ["O", "3a", 0, 0, 0.9212]], "relaxed_in": "r²SCAN", "starting_structure": "a calculated one, made by putting other elements into a structure from the Materials Project or the Crystallography Open Database and relaxing it with the learned potential PET-OMat"}, "ground_state": {"method": "r²SCAN", "program": "dft", "energy_above_hull_meV_per_atom": 30, "band_gap_eV": 2.76, "magnetic_order": "none"}, "notes_on_the_results": {"notes": ["With 2% less and more volume (steps of 0.02 in ln V), and the shape and atoms relaxed, the pressure changes by +3.52 and −3.23 GPa, which is a bulk modulus of 169 GPa. Each 1% of volume changes a by 0.31% and c by 0.37%.", "The r²SCAN gap changes by +127 meV when squeezed and by −130 meV when stretched, so dE/d ln V is −6.41 eV and dE/dP is 38.0 meV per GPa.", "The least direct gap changes by +134 meV when squeezed and by −131 meV when stretched, so its dE/d ln V is −6.64 eV and its dE/dP is 39.4 meV per GPa."]}, "run_times": {"this_property": ["r²SCAN relaxation in a fixed cell, 5 runs (7 atoms, 578 k-points): from 13 s (1 step) to 27 s (5 steps) on 4 vCPUs (AMD EPYC), summing to 1.7 min.", "r²SCAN single point with band energies, 3 runs (7 atoms, 121 k-points, bands at 58 k-points): 8 to 9 s each on 4 vCPUs (AMD EPYC), summing to 25 s.", "Together these used 8.3 vCPU-minutes."]}}